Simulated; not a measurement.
{"formula": "MgIr4Ge6", "space_group": "I-42m", "property": "electric field gradients and quadrupole couplings", "method": {"name": "r²SCAN", "program": "dft", "known_error": "These runs use's own PAW data, which differ from the ground state's."}, "notes": ["The gradients are for atoms at rest. Vzz is the tensor's principal value of largest size. A coupling is the size of eQVzz/h, for the isotope's tabulated quadrupole moment Q (Stone, IAEA, INDC(NDS)-0833, 2021). A site's number counts its element's sites in the structure's order.", "Spin–orbit coupling is left out, which can move the gradients at and beside Ir. In our tests it moved some heavy elements' by next to nothing, and Bi's in Bi₂Se₃ by over half."], "caution": "Some of these results are doubtful; see the notes after them.", "structure": {"cell": {"a": 6.486, "c": 9.065}, "sites": [["Mg", "2a", 0, 0, 0], ["Ir", "8i", 0.191, 0.191, 0.4184], ["Ge", "4c", 0, 0.5, 0], ["Ge", "8i", 0.1579, 0.1579, 0.7027]], "relaxed_in": "r²SCAN", "starting_structure": "a guess, made by putting other elements into another crystal's structure, and relaxing or resizing it with learned potentials"}, "values": {"sites": {"Mg": {"Vzz_1e21_V_per_m2": 2.23, "asymmetry": 0.0, "isotope": "25Mg", "quadrupole_coupling_size_MHz": 10.7, "highest_NQR_line_MHz": 3.22}, "Ir": {"Vzz_1e21_V_per_m2": 5.77, "asymmetry": 0.27, "Vzz_axis": "at right angles to c", "isotope": "191Ir", "quadrupole_coupling_size_MHz": 114, "highest_NQR_line_MHz": 57.6}, "Ge1": {"Vzz_1e21_V_per_m2": 18.8, "asymmetry": 0.43, "isotope": "73Ge", "quadrupole_coupling_size_MHz": 89.0, "highest_NQR_line_MHz": 14.6}, "Ge2": {"Vzz_1e21_V_per_m2": -15.3, "asymmetry": 0.36, "isotope": "73Ge", "quadrupole_coupling_size_MHz": 72.5, "highest_NQR_line_MHz": 12.0}}}, "ground_state": {"method": "r²SCAN", "program": "dft", "energy_above_hull_meV_per_atom": 0, "magnetic_order": "none"}, "notes_on_the_results": {"notes": ["By Löwdin's projections in the DFT code, Ir's d orbitals hold 8.13 electrons, and dxy + dx²−y² − (dxz + dyz)/2 − dz² is +0.13, with z along the axis of Vzz. These counts move charge from anions to cations, so they compare only between sites with like neighbours, and to about 0.03 electron. A positive imbalance makes Vzz more positive, but uneven p orbitals, which aren't counted, often outweigh it.", "The gradient at Ir is less sure than the known error says.", "At Mg, Ge1 and Ge2, a coarser mesh of k-points may change the gradient by up to a quarter, or by 0.04 × 10²¹ V/m² where it is small."]}, "run_times": {"this_property": ["r²SCAN single point with electric field gradients (11 atoms, 10×10×10 k-mesh): 91 s on 4 vCPUs (Intel Xeon).", "r²SCAN single point with electric field gradients on a coarser k-mesh as a check (11 atoms, 8×8×8 k-mesh): 25 s on 4 vCPUs (Intel Xeon).", "r²SCAN single point (11 atoms, 8×8×8 k-mesh): 43 s on 4 vCPUs (AMD EPYC).", "Together these used 11 vCPU-minutes."]}}